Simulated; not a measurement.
{"material": "amorphous SiO₂/largely crystalline HfO₂ with an oxide layer of 75% Sn and 25% Sc", "family": "dipole layers between amorphous silica and largely crystalline hafnia", "design": {"dopant": "Sc", "codopant": "Sn", "share": 75}, "added_cations_1e14_per_cm2": {"Sc": 1.81, "Sn": 5.44}, "method": "Learned potentials made this structure. NEP89 quenched the two films, and PET-MAD relaxed them, and then, with every mass set to 25 u, melted the middle of the stack at 5000 K, held it at 3200 K for 4.5 ps, cooled it to 1400 K in 9 ps and then to 100 K, and relaxed it. r²SCAN at 500 eV (PAW, Γ point, dipole correction) then relaxed it for up to 12 steps, towards 0.12 eV/Å. Atoms tagged 0 stayed where the potentials put them, and those tagged 2 moved as one body. The undoped stacks' and crystalline oxides' values were calculated beforehand in the DFT code, with the same PAW files. A threshold shift is the vacuum step of a blank, which is the same stack with a layer of HfO₂, less this stack's.", "check_against_measurements": "This method missed its check: for six elements, differences between mean shifts were 0.32 V off, where 0.25 was allowed and predicting no change gives 0.44. That supports a large change's direction, and not its size. The other quantities are unchecked. Measured with Sc alone, in other stacks: −0.05 V for a whole film of its oxide, with fixed charge taken out (Adachi et al., ECS Transactions 11(4), 157, 2007). No measured shift was compared for Sn.", "limits": "There is no silicon channel, gate metal or fixed charge, and the layer was put at the interface by hand. The potentials have no explicit long-range electrostatics. PET-MAD's energies favour large dipoles more than r²SCAN's do, so it probably exaggerates differences between layers. The slab's free faces can set its gap. The melt's height is fixed by an assumed volume for each oxide, which the added thickness mostly repeats.", "note": "This is one small glass. Its step scatters from glass to glass by 0.6 to 1.2 V, depending on the layer, so only the mean of many is a prediction. A state's shares are as the DFT code divides it among the atoms, and another division would give other shares.", "zero_of_the_shifts": "The blank only adds HfO₂ to HfO₂, which should shift nothing, yet its vacuum step lies 0.26 ± 0.05 V from that of the stack with no layer, for an unknown cause. So the zero of these shifts is unsure by about that much, and those from the blank were mostly more negative than the measured ones. This layer's mean shift is negative from the blank and positive from the stack with no layer, so the calculation doesn't show which way it moves a threshold.", "threshold_shift_of_all_cells_V": {"mean": -0.063, "standard_error": 0.071, "cells": 120, "mean_from_the_stack_with_no_layer": 0.221}, "r2SCAN": {"vacuum_step_hafnia_less_silica_eV": -1.265, "slab_gap_eV": 3.006, "highest_filled_state_shares": {"Si": 0.0, "O": 0.95, "Hf": 0.05, "Sn": 0.0, "Sc": 0.0}, "lowest_empty_state_shares": {"Si": 0.03, "O": 0.59, "Hf": 0.03, "Sn": 0.32, "Sc": 0.03}, "threshold_shift_V": -0.757, "largest_force_left_eV_per_angstrom": 0.068, "dopants": {"Sc": {"effective_coordination_number": 4.03, "oxygen_bond_angstrom": 2.031, "share_of_its_oxygens_on_Si": 0.6, "share_of_its_oxygens_on_Hf": 0.3}, "Sn": {"effective_coordination_number": 4.44, "oxygen_bond_angstrom": 1.99, "share_of_its_oxygens_on_Si": 0.52, "share_of_its_oxygens_on_Hf": 0.39}}, "Si_O_Si_bridges": 39, "oxygens_on_one_Si": 18, "O_O_bonds": 0}, "structure_from_the_learned_potentials": {"cell_angstrom": [10.5, 10.5, 29.0], "elements": "Si O Si O Si O Si Si O O O Si O Si O O O Si O O O O Si O Si O O O O Si O O O O O O Si Si Si Si Si O O O O O Si O O O O O O O O O Si O O O Si Si O O O Si O Si O O Si Si O O Hf Hf O O Hf O Hf O O O O Hf Hf O Hf O Hf O O Hf O O O O O Hf O Hf O O O O Hf O O O O Hf O O Hf O O Hf Hf O O Hf O Hf Hf O Hf O O O Hf O O O Hf O O O O O O Hf Hf O Sn O O Sn O O O O Sn O O Sc O Sc O O O O Sn Sn O O Sn", "tags": "01010000111111011111110110011001001011101000011110000010000101001101001012122112212112211222111221112121111122121111221112221212122122122212122211111111111111111111111", "positions_angstrom": [[3.743, 9.258, 7.234], [4.711, 4.335, 10.635], [0.996, 9.025, 6.393], [0.653, 2.725, 11.726], [5.669, 6.847, 7.4], [3.729, 0.395, 7.448], [1.188, 6.043, 6.073], [9.689, 3.949, 5.842], [8.852, 8.763, 12.784], [2.797, 7.596, 11.972], [5.376, 1.14, 14.154], [8.725, 1.015, 9.272], [1.127, 7.273, 10.068], [1.329, 3.835, 10.752], [6.398, 7.084, 8.825], [8.849, 10.067, 10.054], [7.571, 10.279, 15.405], [1.762, 3.251, 15.631], [0.158, 4.428, 9.823], [9.748, 0.456, 12.336], [7.212, 3.96, 14.963], [8.784, 0.689, 17.761], [3.985, 4.706, 6.195], [6.52, 3.607, 12.461], [8.69, 10.096, 16.53], [5.349, 4.508, 5.269], [6.988, 3.467, 7.103], [8.915, 2.099, 10.482], [8.74, 8.738, 17.429], [10.188, 5.199, 8.508], [9.614, 4.097, 7.469], [1.73, 9.696, 13.238], [8.946, 6.193, 8.792], [3.477, 3.138, 6.433], [1.919, 5.114, 11.549], [4.702, 2.614, 8.515], [7.834, 3.882, 13.427], [8.577, 9.958, 11.676], [4.118, 2.973, 9.982], [4.295, 1.884, 7.13], [6.021, 4.82, 11.431], [2.595, 9.152, 6.085], [4.532, 5.652, 7.445], [8.241, 4.316, 5.136], [0.747, 9.041, 8.003], [2.508, 3.153, 9.886], [1.533, 6.688, 11.576], [7.944, 7.488, 10.879], [0.411, 6.851, 12.78], [8.18, 1.117, 6.098], [0.695, 7.567, 5.726], [9.844, 1.242, 8.108], [0.072, 10.287, 5.904], [0.232, 5.026, 5.256], [1.917, 9.66, 10.577], [2.716, 5.594, 5.67], [6.854, 4.629, 5.951], [5.634, 1.477, 6.318], [7.288, 1.22, 8.509], [5.918, 6.141, 12.352], [9.772, 1.103, 6.456], [9.706, 2.043, 11.912], [5.046, 8.304, 6.898], [3.22, 8.6, 8.627], [7.194, 5.026, 10.322], [7.63, 6.462, 9.678], [6.85, 6.189, 6.461], [1.713, 8.638, 9.305], [0.929, 5.877, 7.684], [10.278, 2.436, 5.658], [2.653, 9.224, 12.013], [7.044, 1.832, 7.013], [6.825, 8.187, 19.622], [3.024, 3.16, 21.851], [5.458, 1.452, 18.704], [1.775, 6.652, 23.437], [5.878, 4.907, 23.861], [9.761, 5.377, 16.13], [2.496, 10.102, 19.748], [0.628, 4.903, 23.864], [1.775, 3.154, 23.437], [4.128, 1.47, 20.278], [8.273, 3.154, 21.851], [6.963, 1.36, 20.071], [0.853, 3.922, 14.462], [9.687, 8.402, 22.333], [7.025, 3.155, 23.438], [1.09, 2.006, 16.405], [2.91, 3.204, 19.816], [0.63, 8.403, 23.857], [4.437, 8.406, 22.333], [5.552, 10.156, 22.048], [4.216, 4.948, 20.225], [5.609, 4.805, 18.603], [1.68, 1.627, 19.442], [0.63, 1.405, 23.86], [8.272, 6.658, 21.85], [9.492, 1.317, 20.117], [3.942, 10.213, 18.408], [5.234, 8.599, 18.434], [3.071, 4.908, 23.809], [8.225, 6.704, 19.716], [0.301, 6.651, 22.048], [1.867, 4.394, 16.879], [4.13, 8.362, 20.18], [1.622, 8.3, 19.944], [8.093, 10.128, 19.646], [9.263, 8.512, 20.258], [0.303, 3.155, 22.047], [3.021, 10.154, 21.849], [10.137, 10.135, 15.798], [9.688, 4.903, 22.334], [1.711, 4.881, 19.592], [7.202, 6.016, 17.773], [0.2, 1.398, 18.052], [0.978, 9.985, 18.188], [8.322, 1.408, 23.809], [1.774, 10.153, 23.434], [0.261, 8.265, 17.377], [4.996, 8.628, 16.349], [4.309, 6.624, 18.221], [9.688, 1.405, 22.333], [5.879, 1.405, 23.862], [7.023, 6.656, 23.436], [8.219, 3.121, 19.728], [3.072, 8.405, 23.808], [2.777, 6.739, 19.755], [3.072, 1.406, 23.802], [6.993, 4.958, 20.046], [8.319, 4.906, 23.806], [4.437, 4.906, 22.334], [9.506, 4.883, 20.131], [8.323, 8.405, 23.809], [8.272, 10.156, 21.852], [0.219, 5.006, 18.216], [5.551, 3.155, 22.049], [3.022, 6.655, 21.85], [5.88, 8.408, 23.86], [6.484, 10.205, 18.186], [0.299, 10.154, 22.047], [5.039, 4.892, 16.41], [4.44, 1.405, 22.332], [7.026, 10.155, 23.438], [5.551, 6.657, 22.046], [5.337, 0.686, 12.261], [8.629, 5.278, 13.198], [4.467, 1.762, 10.967], [5.648, 10.327, 15.7], [7.429, 7.237, 14.75], [6.752, 3.122, 18.276], [0.299, 7.749, 15.393], [3.258, 3.025, 15.096], [7.794, 5.724, 15.927], [7.08, 10.484, 11.886], [5.288, 1.51, 16.635], [5.132, 3.07, 15.428], [8.855, 2.686, 13.127], [0.04, 9.254, 14.004], [2.596, 6.284, 14.773], [9.845, 6.757, 18.436], [1.798, 6.831, 17.701], [4.221, 3.2, 18.357], [3.294, 5.926, 16.523], [7.681, 7.03, 12.789], [9.743, 3.247, 18.224], [4.184, 9.666, 12.2], [0.628, 5.893, 14.57]]}, "structure_after_r2SCAN": {"cell_angstrom": [10.5, 10.5, 29.0], "elements": "Si O Si O Si O Si Si O O O Si O Si O O O Si O O O O Si O Si O O O O Si O O O O O O Si Si Si Si Si O O O O O Si O O O O O O O O O Si O O O Si Si O O O Si O Si O O Si Si O O Hf Hf O O Hf O Hf O O O O Hf Hf O Hf O Hf O O Hf O O O O O Hf O Hf O O O O Hf O O O O Hf O O Hf O O Hf Hf O O Hf O Hf Hf O Hf O O O Hf O O O Hf O O O O O O Hf Hf O Sn O O Sn O O O O Sn O O Sc O Sc O O O O Sn Sn O O Sn", "tags": "01010000111111011111110110011001001011101000011110000010000101001101001012122112212112211222111221112121111122121111221112221212122122122212122211111111111111111111111", "positions_angstrom": [[3.743, 9.258, 7.234], [4.725, 4.454, 10.555], [0.996, 9.025, 6.393], [0.705, 2.801, 11.709], [5.669, 6.847, 7.4], [3.729, 0.395, 7.448], [1.188, 6.043, 6.073], [9.689, 3.949, 5.842], [8.807, 8.933, 12.751], [2.834, 7.685, 11.887], [5.27, 1.365, 14.01], [8.729, 1.07, 9.266], [1.129, 7.317, 10.025], [1.345, 3.944, 10.75], [6.398, 7.084, 8.825], [8.874, 10.145, 10.063], [7.599, 10.66, 15.192], [1.76, 3.625, 15.46], [0.13, 4.487, 9.856], [9.763, 0.61, 12.318], [7.288, 4.174, 14.923], [8.807, 1.087, 17.517], [3.985, 4.706, 6.195], [6.454, 3.802, 12.52], [8.748, 10.484, 16.289], [5.349, 4.508, 5.269], [6.988, 3.467, 7.103], [8.941, 2.198, 10.431], [8.78, 9.147, 17.22], [10.188, 5.199, 8.508], [9.614, 4.097, 7.469], [1.868, 9.855, 13.151], [8.946, 6.193, 8.792], [3.477, 3.138, 6.433], [1.906, 5.218, 11.565], [4.702, 2.614, 8.515], [7.854, 4.082, 13.373], [8.566, 10.129, 11.669], [4.095, 3.095, 9.938], [4.295, 1.884, 7.13], [5.988, 4.959, 11.408], [2.595, 9.152, 6.085], [4.532, 5.652, 7.445], [8.241, 4.316, 5.136], [0.747, 9.041, 8.003], [2.499, 3.329, 9.806], [1.544, 6.798, 11.536], [7.969, 7.587, 10.81], [0.399, 7.079, 12.68], [8.18, 1.117, 6.098], [0.695, 7.567, 5.726], [9.844, 1.242, 8.108], [0.072, 10.287, 5.904], [0.232, 5.026, 5.256], [1.904, 9.731, 10.517], [2.716, 5.594, 5.67], [6.854, 4.629, 5.951], [5.634, 1.477, 6.318], [7.288, 1.22, 8.509], [5.854, 6.324, 12.25], [9.772, 1.103, 6.456], [9.727, 2.189, 11.862], [5.046, 8.304, 6.898], [3.22, 8.6, 8.627], [7.226, 5.089, 10.364], [7.649, 6.502, 9.669], [6.85, 6.189, 6.461], [1.714, 8.67, 9.286], [0.929, 5.877, 7.684], [10.278, 2.436, 5.658], [2.723, 9.312, 11.91], [7.044, 1.832, 7.013], [6.827, 8.646, 19.406], [3.002, 3.602, 21.628], [5.446, 1.894, 18.478], [1.753, 7.094, 23.215], [5.856, 5.349, 23.638], [9.714, 5.712, 16.006], [2.497, 10.542, 19.524], [0.607, 5.345, 23.641], [1.754, 3.596, 23.214], [4.122, 1.907, 20.052], [8.252, 3.596, 21.629], [6.951, 1.767, 19.824], [0.798, 4.262, 14.318], [9.665, 8.844, 22.11], [7.004, 3.597, 23.215], [1.118, 2.395, 16.266], [2.9, 3.634, 19.605], [0.609, 8.845, 23.635], [4.416, 8.848, 22.11], [5.531, 10.598, 21.825], [4.198, 5.383, 20.008], [5.601, 5.226, 18.42], [1.669, 2.057, 19.281], [0.609, 1.847, 23.638], [8.25, 7.1, 21.628], [9.479, 1.751, 19.89], [3.95, 10.646, 18.19], [5.224, 9.007, 18.236], [3.05, 5.35, 23.587], [8.219, 7.14, 19.508], [0.279, 7.093, 21.825], [1.878, 4.801, 16.678], [4.105, 8.791, 19.957], [1.605, 8.722, 19.643], [8.089, 10.547, 19.398], [9.265, 8.956, 20.02], [0.281, 3.597, 21.824], [3.0, 10.596, 21.627], [10.181, 10.51, 15.542], [9.666, 5.345, 22.112], [1.701, 5.3, 19.388], [7.187, 6.464, 17.616], [0.184, 1.831, 17.903], [0.989, 10.444, 17.982], [8.301, 1.85, 23.586], [1.752, 10.595, 23.212], [0.305, 8.671, 17.263], [4.988, 8.992, 16.17], [4.322, 7.027, 18.006], [9.666, 1.847, 22.111], [5.858, 1.847, 23.64], [7.002, 7.098, 23.214], [8.197, 3.553, 19.519], [3.051, 8.847, 23.585], [2.765, 7.154, 19.531], [3.05, 1.849, 23.58], [6.967, 5.382, 19.865], [8.298, 5.348, 23.583], [4.416, 5.348, 22.111], [9.482, 5.317, 19.913], [8.301, 8.847, 23.587], [8.25, 10.598, 21.629], [0.201, 5.41, 18.026], [5.53, 3.597, 21.826], [3.001, 7.097, 21.628], [5.859, 8.85, 23.637], [6.467, 10.627, 17.9], [0.277, 10.596, 21.825], [5.088, 5.274, 16.173], [4.418, 1.847, 22.109], [7.004, 10.597, 23.216], [5.53, 7.099, 21.823], [5.301, 0.803, 12.166], [8.597, 5.492, 13.101], [4.322, 1.945, 11.022], [5.701, 10.703, 15.623], [7.316, 7.471, 14.632], [6.755, 3.564, 18.067], [0.294, 8.073, 15.287], [3.241, 3.418, 14.884], [7.742, 5.988, 15.807], [7.1, 10.742, 11.822], [5.3, 1.953, 16.417], [5.126, 3.432, 15.134], [8.859, 2.888, 13.029], [0.102, 9.522, 13.842], [2.587, 6.619, 14.582], [9.868, 7.17, 18.268], [1.834, 7.219, 17.483], [4.215, 3.634, 18.143], [3.34, 6.307, 16.309], [7.617, 7.218, 12.702], [9.711, 3.668, 18.034], [4.288, 9.702, 11.944], [0.611, 6.222, 14.496]]}, "run_times": ["melt and quench of 2 cells with the learned potential PET-MAD, 64 runs (167 atoms): 2,119 to 5,516 s each on 4 vCPUs (AMD EPYC, Intel Xeon).", "r²SCAN relaxation, 127 runs (167 atoms): 116 to 1,240 s each on 16 vCPUs (AMD EPYC, Intel Xeon).", "HSE06 single point, 4 runs (167 atoms): 439 to 842 s each on 16 vCPUs (AMD EPYC, Intel Xeon)."]}